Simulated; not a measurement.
{"formula": "C12H26N2O10", "space_group": "P-1", "property": "relaxed structure and formation energy", "method": {"name": "r²SCAN+rVV10", "program": "dft", "known_error": "On molecular and organic crystals with hydrogen in our tests, none with a Hubbard U, it put 14 formation energies 0.1 eV per atom below their measured enthalpies, and made volumes 5% too small, on average. Its competing phases and elements may have used any of our builds. Put on one zero, their energies agreed within 0.13 meV per atom in nine of ten, but about one magnetic run in fifty ended in another state."}, "notes": ["The hull is built from a list of measured and predicted phases of these elements, in the same method. Most of those were relaxed by a learned potential and then loosely by DFT, which in a few left the potential's cell as it was.", "The formation energy leaves out zero-point energy, which matters with so much hydrogen, and in our tests those of compounds rich in N–H bonds lay 0.06 to 0.19 eV per atom below their measured enthalpies.", "An organic compound can lie far above the hull and still keep, since its bonds change only over high barriers.", "The groups are judged by their atoms' distances, and leave out bonds to metals.", "A label such as C1 counts that element's sites, in the structure's order.", "The formation energy is relative to graphite, H₂ molecules, O₂ molecules and N₂ molecules.", "Our list of phases has no other structure of this formula, so none was compared.", "The gap in r²SCAN+rVV10 is typically 20 to 30% too narrow, by our tests."], "structure": {"cell": {"a": 5.628, "b": 8.086, "c": 9.056, "alpha": 87.4, "beta": 73.59, "gamma": 83.38}, "sites": [["C", "2i", 0.0851, 0.2578, 0.4169], ["C", "2i", 0.1155, 0.4463, 0.0075], ["C", "2i", 0.1154, 0.9491, 0.0114], ["C", "2i", 0.167, 0.7047, 0.4697], ["C", "2i", 0.2727, 0.3662, 0.858], ["C", "2i", 0.2933, 0.8843, 0.8625], ["H", "2i", 0.0671, 0.8445, 0.0911], ["H", "2i", 0.0765, 0.1671, 0.334], ["H", "2i", 0.066, 0.3479, 0.0942], ["H", "2i", 0.1501, 0.3699, 0.3552], ["H", "2i", 0.1552, 0.6226, 0.3796], ["H", "2i", 0.2175, 0.0232, 0.0659], ["H", "2i", 0.2341, 0.5187, 0.051], ["H", "2i", 0.2203, 0.074, 0.5477], ["H", "2i", 0.2822, 0.2634, 0.5821], ["H", "2i", 0.2918, 0.639, 0.5321], ["H", "2i", 0.3676, 0.827, 0.3004], ["H", "2i", 0.4444, 0.1584, 0.4189], ["H", "2i", 0.5014, 0.7621, 0.9867], ["O", "2i", 0.2171, 0.3998, 0.736], ["O", "2i", 0.2532, 0.8563, 0.4023], ["O", "2i", 0.2636, 0.9235, 0.7359], ["O", "2i", 0.4602, 0.2631, 0.8673], ["O", "2i", 0.4858, 0.7819, 0.8728], ["N", "2i", 0.2711, 0.1849, 0.4965]], "relaxed_in": "r²SCAN+rVV10", "before_relaxation": {"source": "a measured one from the Crystallography Open Database", "space_group": "P-1", "cell": {"a": 5.765, "b": 8.291, "c": 9.077, "alpha": 87.56, "beta": 73.57, "gamma": 81.6}, "sites": [["C", "2i", 0.0784, 0.2569, 0.4171], ["C", "2i", 0.115, 0.4472, 0.0075], ["C", "2i", 0.1149, 0.9495, 0.0118], ["C", "2i", 0.1702, 0.7046, 0.4698], ["C", "2i", 0.2676, 0.364, 0.8585], ["C", "2i", 0.2967, 0.8887, 0.8632], ["H", "2i", 0.0682, 0.8549, 0.0782], ["H", "2i", 0.0691, 0.1822, 0.3375], ["H", "2i", 0.069, 0.3629, 0.0868], ["H", "2i", 0.1304, 0.3587, 0.3657], ["H", "2i", 0.1615, 0.633, 0.3875], ["H", "2i", 0.1936, 0.0166, 0.066], ["H", "2i", 0.2155, 0.5158, 0.043], ["H", "2i", 0.2175, 0.0845, 0.539], ["H", "2i", 0.2702, 0.2484, 0.5684], ["H", "2i", 0.2873, 0.6469, 0.5224], ["H", "2i", 0.3447, 0.836, 0.3169], ["H", "2i", 0.4108, 0.1601, 0.4245], ["H", "2i", 0.4896, 0.7807, 0.9672], ["O", "2i", 0.2108, 0.3926, 0.7378], ["O", "2i", 0.2497, 0.8534, 0.4055], ["O", "2i", 0.2685, 0.9254, 0.7372], ["O", "2i", 0.4548, 0.2611, 0.867], ["O", "2i", 0.4906, 0.79, 0.8745], ["N", "2i", 0.262, 0.18, 0.4948]]}}, "values": {"formation_energy_eV_per_atom": -0.594, "energy_above_hull_meV_per_atom": 107, "cohesive_energy_eV_per_atom": 4.42, "band_gap_eV": 5.12, "gap_is_direct": true, "least_direct_gap_eV": 5.12, "density_g_per_cm3": 1.52, "volume_Å3_per_atom": 7.85, "magnetic_order": "none", "covalent_groups_of_non_metals_per_formula_unit": {"C2H8NO": 2, "C4H4O4": 1, "C4H6O4": 1}, "dimensions_of_bonding": 1, "is_polar": false, "nearest_neighbours_Å": {"H–O": 0.99, "H–N": 1.02, "C–H": 1.09, "C–O": 1.23}, "neighbours": {"C1": "2 H at 1.09 Å (109° apart), 1 N at 1.49 Å and 1 C at 1.50 Å (N–C–C 111°)", "C2 and C3": "2 H at 1.09 to 1.10 Å (104 to 105° apart) and 2 C at 1.51 to 1.52 Å (C–C–C 113 to 114°)", "C4": "2 H at 1.10 Å (108° apart), 1 O at 1.42 Å and 1 C at 1.50 Å (O–C–C 109°)", "C5 and C6": "2 O at 1.23 to 1.31 Å (120 to 123° apart) and 1 C at 1.51 to 1.52 Å", "H1, H2, H3, H4, H5, H6, H7 and H10": "1 C at 1.09 to 1.10 Å", "H8": "1 N at 1.02 Å, facing 1 O at 2.10 Å (N–H···O 139°)", "H9": "1 N at 1.04 Å, facing 1 O at 1.75 Å (N–H···O 165°)", "H11": "1 O at 0.99 Å, facing 1 O at 1.70 Å (O–H···O 168°)", "H12": "1 N at 1.03 Å, facing 1 O at 1.91 Å (N–H···O 169°)", "H13": "2 O at 1.06 and 1.40 Å (176° apart)", "O1 and O3": "1 C at 1.23 to 1.24 Å", "O2 and O5": "1 H at 0.99 to 1.06 Å and 1 C at 1.31 to 1.42 Å", "O4": "1 C at 1.29 Å and 1 H at 1.40 Å", "N": "3 H (1 at 1.02, 1 at 1.03 and 1 at 1.04 Å) and 1 C at 1.49 Å"}, "lowest_mixture_of_other_formulas": [{"formula": "H2O", "space_group": "R-3", "share_of_atoms": 0.48, "formation_energy_eV_per_atom": -1.067, "structure_is_from": "the Materials Project"}, {"formula": "NH3·H2O", "space_group": "Pbca", "share_of_atoms": 0.28, "formation_energy_eV_per_atom": -0.675}, {"formula": "C", "share_of_atoms": 0.24}], "energy_above_that_mixture_meV_per_atom": 107}, "measured": ["Measured at 120 K: a = 5.765 Å, b = 8.291 Å, c = 9.077 Å, α = 87.56°, β = 73.57° and γ = 81.60° (Crystal Structure Report Archive 506, 2008; COD 1520165). The relaxed volume is 4.6% smaller. In the measured cell, the relaxed fractional coordinates put every atom but H within 0.08 Å of its measured place, and every H within 0.25 Å. A measured place of H is often rough, above all where it was found with X-rays, which hardly see H and put it too near the atom that it is bonded to.", "Measured: volume 8.23 Å³/atom (120 K, diffraction)."], "notes_on_the_results": {"notes": ["DFT reaches this structure both by itself and after a learned potential has taken the relaxation's first steps. No distortion of lower symmetry was looked for, except any that an order of spins or orbitals brings, so the crystal may be unstable against one.", "The strongest bonds, judged by their lengths, form chains and separate C₂H₈ON groups, and the shortest contact between those is H–O at 1.70 Å. Between atoms other than H it is O–O at 2.67 Å.", "The relaxed crystal is itself among the listed phases, and the Materials Project or the COD lists a sample in its space group.", "No moments survive from a start with parallel spins.", "The band gap is direct, at Γ."]}, "run_times": {"relaxation_and_ground_state": ["The learned potential PET-MAD, first guess at the structure, which DFT may not use (50 atoms): 40 s on 4 vCPUs (AMD EPYC).", "r²SCAN+rVV10 single point, 2 runs (50 atoms, 24 k-points, spin-polarised): 7 s each on 16 vCPUs (AMD EPYC).", "r²SCAN+rVV10 relaxation, 5 runs (50 atoms): from 11 s (32 k-points, 2 steps) to 27 s (24 k-points, 14 steps) on 16 vCPUs (AMD EPYC), summing to 88 s.", "r²SCAN+rVV10 single point with band energies, 2 runs (50 atoms, 32 k-points): 11 s (bands at 22 k-points) and 18 s (bands at 130 k-points) on 16 vCPUs (AMD EPYC).", "Together these used 38 vCPU-minutes."]}}